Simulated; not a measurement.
{"property": "segregation of a dopant, solute or vacancy to a planar fault", "host": "Ru", "host_structure": "hcp", "fault": "I1 stacking fault on (0 0 0 1)", "guest": "W on a site of Ru", "series": ["Guests on sites of Ru at the I1 stacking fault on (0 0 0 1) in hcp Ru"], "definition": "A segregation energy is that of the cell with the guest at a site, less that with it at the reference, 10.7 Å from the fault's middle. A negative one means that the fault binds the guest.", "method": "r²SCAN, with plane waves and PAW, in a fixed periodic cell of 132 sites, in which the faults lie 23 Å apart and the guest 9.4 Å from its images. The learned potential PET-MAD, which knows no charge, relaxed 15 starts, with the guest or its neighbours pushed off each site. r²SCAN relaxed every atom, from each ideal site, keeping each start's symmetry. The plane waves faded out smoothly about a cutoff of 450 eV, with Gaussian smearing of 0.2 eV, and energies are taken to zero width. It was relaxed on 4×4×1 k-points, and its energy is on 7×7×2. The DFT code's search for lower electronic states ran on each final structure, on the coarser mesh, and included magnetic ones. PBEsol and RPBE repeated the main sites as single points on r²SCAN's structures, at 360 and 360 eV. The structures were scaled by 0.996 for PBEsol and 1.011 for RPBE, which brings the pure host to that functional's own volume. There is no spin–orbit coupling, and no vibration or temperature. Neighbours are listed out to 3.22 Å, or to 1.22 times the nearest one's distance if that is more.", "known_errors": "No segregation energy has been checked directly. The changes that they imply in an intrinsic fault's energy missed their check against four measured alloys of Cu and Ag, with 5 to 10% of solute: all fell, as measured, but the median error was 75% (8 mJ/m²), and the three of Cu fell too far. Wider or longer cells, or denser k-meshes, moved the energies of ten substitutional solutes in nonmagnetic elemental metals by 0.005 eV (5%) on average, and at most by 0.02. Larger cells weren't tried in compounds. A search with three times the starts and no symmetry changed one of 13 cases drawn at random, none of them an interstitial, by over 0.01 eV. That was Ni in TiN, by 0.06, which can leave its site in several directions. A metal's expansion is an estimate, corrected by the finer mesh's stress and a guessed stiffness, and can differ by 0.05 Å from its relaxed structure's.", "doubts": ["Some of these results are doubtful; see the notes after them."], "segregation_energy_on_the_site_nearest_the_fault's_middle_eV": {"r2SCAN": -0.059, "PBEsol": -0.062, "RPBE": -0.048}, "agreement": "The methods agree on the sign. They span 0.014, or 25% of their mean size.", "sites": [{"height_ang": 0.0, "segregation_energy_eV": {"r2SCAN": -0.059, "PBEsol": -0.062, "RPBE": -0.048}, "r2SCAN": {"without_the_guest": {"stacking": "cubic", "neighbours_ang": "6 Ru at 2.673, 6 Ru at 2.704", "bader_charge_e": -0.01}, "neighbours_ang": "6 Ru at 2.681, 6 Ru at 2.722", "move_off_the_site_ang": 0.0, "bader_charge_e": 0.87, "segregation_on_the_coarser_mesh_eV": -0.045}}, {"height_ang": -2.17, "segregation_energy_eV": {"r2SCAN": -0.026, "PBEsol": -0.026, "RPBE": -0.023}, "r2SCAN": {"without_the_guest": {"stacking": "hexagonal", "neighbours_ang": "3 Ru at 2.622, 3 Ru at 2.673, 6 Ru at 2.704", "bader_charge_e": 0.0}, "neighbours_ang": "3 Ru at 2.637, 3 Ru at 2.691, 6 Ru at 2.713", "move_off_the_site_ang": 0.01, "bader_charge_e": 0.9, "segregation_on_the_coarser_mesh_eV": -0.038}}, {"height_ang": -4.28, "segregation_energy_eV": {"r2SCAN": -0.028}, "r2SCAN": {"without_the_guest": {"stacking": "hexagonal", "neighbours_ang": "3 Ru at 2.622, 3 Ru at 2.643, 6 Ru at 2.704", "bader_charge_e": 0.01}, "neighbours_ang": "3 Ru at 2.626, 3 Ru at 2.667, 6 Ru at 2.714", "move_off_the_site_ang": 0.01, "bader_charge_e": 0.92, "segregation_on_the_coarser_mesh_eV": -0.028}}, {"height_ang": -8.55, "segregation_energy_eV": {"r2SCAN": 0.029}, "r2SCAN": {"without_the_guest": {"stacking": "hexagonal", "neighbours_ang": "3 Ru at 2.641, 3 Ru at 2.649, 6 Ru at 2.704", "bader_charge_e": 0.0}, "neighbours_ang": "1 Ru at 2.647, 2 Ru at 2.654, 3 Ru at 2.660, 6 Ru at 2.715", "move_off_the_site_ang": 0.01, "bader_charge_e": 0.9, "segregation_on_the_coarser_mesh_eV": 0.024}}, {"height_ang": -10.68, "role": "the reference", "stands_at_eV": 0.0, "r2SCAN": {"without_the_guest": {"stacking": "hexagonal", "neighbours_ang": "6 Ru at 2.640, 6 Ru at 2.704", "bader_charge_e": 0.0}, "neighbours_ang": "1 Ru at 2.647, 5 Ru at 2.654, 6 Ru at 2.714", "move_off_the_site_ang": 0.0, "bader_charge_e": 0.91}}], "change_in_the_fault's_energy_for_each_percent_of_those_sites_mJ_per_m2": {"about": "It's an estimate for dilute guests spread at random, with no segregation. One part sums the energies on the 5 atomic planes of Ru nearest the fault, and is uncertain by about 3.7, from the reference alone. The other is from the fault's own stress, as each per cent changes the lattice by +0.058%, taken as alike along all axes.", "r2SCAN": -3.4, "its_parts": {"from_the_sites": -4.2, "from_the_lattice": 0.8}}, "relaxation_volume_at_the_reference_from_the_cell's_pressure_r2SCAN_ang3": 2.3, "clean_fault_r2SCAN": {"energy_mJ_per_m2": 353, "expansion_along_the_normal_ang": 0.04, "volume_for_each_site_ang3": 13.52}, "perfect_crystal_r2SCAN": {"space_group": "P6_3/mmc (194)", "unstrained_cell_to_which_the_indices_refer": {"a_ang": 2.704, "b_ang": 2.704, "c_ang": 4.263, "alpha": 90.0, "beta": 90.0, "gamma": 120.0}, "bulk_modulus_at_fixed_shape_and_sites_GPa": 338}, "structures_r2SCAN": {"about": "The atoms are those nearest the guest, in Å from it, with z along the fault's normal.", "cell_ang": [[8.113, -4.684, 0.0], [0.0, 9.368, 0.0], [-1.352, 0.781, 23.483]], "at_a_height_of_0.0_ang": ["W 0.000 0.000 0.000", "Ru 0.004 1.565 -2.175", "Ru 1.354 0.786 2.175", "Ru -1.354 -0.786 -2.175", "Ru -0.004 -1.565 2.175", "Ru -1.362 0.786 2.175", "Ru 1.362 -0.786 -2.175", "Ru 2.721 0.001 0.000", "Ru 1.360 -2.357 0.000", "Ru -2.721 -0.001 0.000", "Ru -1.360 2.357 0.000", "Ru 1.361 2.358 0.000", "Ru -1.361 -2.358 0.000", "Ru 2.698 -1.558 2.170", "Ru -2.698 1.558 -2.170", "Ru -0.004 3.124 2.171", "Ru 2.708 1.558 -2.171", "Ru -2.708 -1.558 2.171", "Ru 0.004 -3.124 -2.171", "Ru 0.006 -0.004 -4.274", "Ru -0.006 0.004 4.274", "Ru 1.346 -3.899 2.175", "Ru -1.346 3.899 -2.175", "Ru 1.355 3.900 -2.175", "Ru 2.699 3.123 2.175", "Ru -2.699 -3.123 -2.175", "Ru -1.355 -3.900 2.175", "Ru 2.709 -3.124 -2.175", "Ru 4.060 -0.784 -2.175", "Ru -4.060 0.784 2.175"], "at_the_reference": ["W 0.000 0.000 0.000", "Ru -1.354 0.782 2.136", "Ru 1.366 0.782 2.136", "Ru 1.356 0.787 -2.141", "Ru 0.006 -1.574 2.136", "Ru -0.004 -1.568 -2.141", "Ru -1.363 0.787 -2.139", "Ru 1.349 2.354 -0.002", "Ru 2.714 -0.010 -0.003", "Ru -1.364 -2.346 -0.002", "Ru 1.365 -2.346 -0.003", "Ru -2.714 -0.009 -0.003", "Ru -1.349 2.355 -0.003", "Ru -2.699 -1.565 2.129", "Ru 0.006 3.120 2.129", "Ru 2.701 -1.560 -2.134", "Ru -2.708 -1.559 -2.133", "Ru -0.004 3.125 -2.133", "Ru 2.711 -1.565 2.129", "Ru -0.009 0.005 -4.252", "Ru 0.005 -0.003 4.257", "Ru -4.050 0.779 2.129", "Ru -2.699 3.118 2.129", "Ru 4.052 0.784 -2.134", "Ru 1.347 -3.901 -2.134", "Ru 2.711 3.117 2.130", "Ru 2.701 3.123 -2.134", "Ru -1.344 -3.907 2.130", "Ru -1.354 -3.901 -2.134", "Ru 1.356 -3.907 2.129"]}, "notes_on_the_results": {"doubts": ["The two farthest sites differ by 0.029 eV, or 49% of the largest energy near the fault, so the reference is that uncertain."]}, "run_times": ["r²SCAN relaxation of the perfect crystal, in the DFT code (2 atoms): 19 s on 8 vCPUs (AMD EPYC).", "r²SCAN relaxation of a fault, with single points of it and of the perfect crystal, in the DFT code (11 atoms): 214 s on 16 vCPUs (AMD EPYC).", "a search of a guest's sites and forms on the learned potential PET-MAD (132 atoms): 49 s on 16 vCPUs (AMD EPYC).", "r²SCAN runs of the wide cell without a guest, in the DFT code, 2 runs (132 atoms): 185 to 324 s each on 16 vCPUs (AMD EPYC).", "r²SCAN relaxation and single point of a guest at one site, in the DFT code, 5 runs (132 atoms): 1,977 to 3,062 s each on 16 vCPUs (AMD EPYC).", "PBEsol search for the perfect crystal's volume, in the DFT code (2 atoms): 7 s on 8 vCPUs (AMD EPYC).", "PBEsol single points on r²SCAN's structures, in the DFT code, 3 runs (132 atoms): 601 to 804 s each on 16 vCPUs (AMD EPYC, Intel Xeon).", "RPBE search for the perfect crystal's volume, in the DFT code (2 atoms): 9 s on 8 vCPUs (AMD EPYC).", "RPBE single points on r²SCAN's structures, in the DFT code, 3 runs (132 atoms): 736 to 1,058 s each on 16 vCPUs (AMD EPYC, Intel Xeon)."]}